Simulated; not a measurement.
{"material": "amorphous Hf₅₃Al₃₉Ta₈ oxide", "family": "amorphous high-κ oxides", "design": {"base": "Hf", "second": "Ta", "second_percent": 8, "third": "Al", "third_percent": 39, "fourth": null, "fourth_percent": 0, "nitrogen": 0}, "nominal_atomic_percent": {"Al": 13.71, "Hf": 18.63, "O": 64.85, "Ta": 2.81}, "method": "One cell of this glass, which learned potentials quenched from the melt and DFT then relaxed. One cell's values scatter about the glass's. Springs kept the hot anions from pairing. So fast a quench leaves more disorder than a real glass has, and the composition may really crystallise or unmix. VASP then calculated the cells in r²SCAN+rVV10 at one k-point, without spin. A cell counts as relaxed if no force is over 0.15 eV/Å. A learned potential proposes how the ions follow a strain or a field, and directions in which it slides are pinned. That can leave one cell's modulus a fifth too high. The moduli are Voigt's averages, an upper bound. Neighbours are counted within 1.32 times the cation's usual distance to its three nearest anions, and their means are over the cations. The mean bond length averages each kind of bond's median. The formation energy is from the elements' crystals and molecules, whose runs had their own cutoff and k-meshes, with no correction. The electrons' responses are plain r²SCAN's. The spectrum is of independent electrons on a finer mesh, with the empty bands raised by HSE06's shift. Tauc's line is fitted where α is 30,000 to 200,000 per cm, and no gap is given where it ends well below the cells' lowest transitions. The index is at 633 nm, from ε∞ in a finite field, with that spectrum's dispersion.", "check_against_measurements": {"summary": "Against measurements on dense films and bulk glasses of oxides and oxynitrides, this method's mean error, and its root-mean-square error in a change, were: density 1% low and 5% (45 cases); Young's modulus 18% low and 21% (29 cases); index 1% high and 3% (34 cases); dielectric constant κ 3% low and 37% (76 cases); Tauc gap 13% low and 23% (31 cases, and 1 with no value). Over amorphous materials of all sorts, they were 1% high and 2% for 50 bond lengths, and 1% high and 13% for 53 coordination numbers. No formation energy or thermal conductivity was compared.", "properties": {"density": {"bar": "met", "least_change_taken_as_resolved": "12%"}, "Young's modulus": {"bar": "missed, with an error in a change of 21% (23% among films), against a bar of 11% and 64% for predicting no change", "least_change_taken_as_resolved": "26%"}, "refractive index": {"bar": "missed, with an error in a change of 4.1% among films, against a bar of 3.5% and 19% for predicting no change", "least_change_taken_as_resolved": "7%"}, "dielectric constant κ": {"bar": "missed, with an error in a change of 37% (45% among films), against a bar of 15% and 90% for predicting no change", "least_change_taken_as_resolved": "57%"}, "Tauc gap": {"bar": "missed, with an error in a change of 23%, against a bar of 9% and 39% for predicting no change", "least_change_taken_as_resolved": "26%"}, "mean bond length": {"bar": "missed, with an error in a change of 2.7% among films, against a bar of 2% and 22% for predicting no change", "least_change_taken_as_resolved": "4%"}, "mean coordination number": {"bar": "missed, with an error in a change of 13% (15% among films), against a bar of 10% and 69% for predicting no change", "least_change_taken_as_resolved": "17%"}}}, "atoms_in_the_cell": {"Al": 14, "Hf": 19, "O": 64, "Ta": 2}, "density_g_per_cm3": 7.384, "youngs_modulus_gpa": 166.586, "mean_coordination": 5.657, "mean_bond_length_angstrom": 2.004, "formation_energy_ev_per_atom": -3.51, "static_dielectric_constant": 15.944, "refractive_index": 1.968, "tauc_gap_ev": 5.59, "bulk_modulus_gpa": 152.519, "shear_modulus_gpa": 63.198, "electronic_dielectric_constant": 3.774, "hse06_gap_between_levels_at_gamma_ev": 5.387, "failures": [], "structure_from_the_learned_potential": {"cubic_cell_side_angstrom": 10.521, "positions_angstrom": {"Al": [[6.506, 0.82, 4.293], [7.503, 0.207, 8.428], [4.222, 6.046, 1.12], [4.055, 3.887, 9.844], [7.378, 8.299, 9.926], [8.211, 3.502, 1.167], [10.042, 7.112, 6.324], [5.936, 5.797, 9.04], [6.216, 2.882, 7.72], [4.396, 9.788, 4.786], [2.01, 5.452, 5.306], [1.973, 0.926, 1.438], [0.097, 9.608, 1.899], [7.77, 0.31, 1.115]], "Hf": [[3.859, 0.667, 8.703], [6.684, 4.168, 4.519], [9.846, 4.371, 3.715], [0.729, 3.738, 0.251], [4.599, 6.859, 4.122], [9.175, 2.272, 6.183], [3.018, 3.902, 2.778], [1.002, 6.864, 2.804], [3.76, 7.824, 9.293], [5.226, 2.109, 1.504], [10.427, 0.507, 9.052], [1.001, 0.839, 4.704], [6.63, 7.579, 6.653], [3.89, 2.775, 5.429], [1.539, 2.901, 7.749], [4.898, 9.436, 1.44], [8.973, 4.779, 8.518], [8.652, 9.093, 4.133], [7.755, 6.407, 1.617]], "O": [[0.648, 1.349, 6.766], [9.742, 5.991, 2.376], [7.192, 8.958, 8.282], [3.747, 0.587, 1.606], [2.286, 3.91, 6.199], [1.944, 1.08, 9.022], [5.513, 4.054, 8.81], [3.16, 9.245, 7.801], [5.188, 7.127, 8.05], [2.509, 7.21, 4.278], [8.479, 0.335, 9.959], [6.017, 1.134, 8.112], [10.414, 2.617, 4.528], [0.627, 8.491, 6.354], [10.51, 8.472, 3.433], [1.263, 0.135, 2.828], [4.566, 8.822, 3.314], [7.2, 2.097, 0.954], [8.816, 7.576, 0.128], [0.752, 8.036, 1.08], [8.507, 7.769, 5.775], [2.047, 2.685, 1.418], [7.999, 4.636, 10.391], [8.502, 4.419, 5.201], [7.369, 5.991, 7.907], [5.078, 3.022, 3.371], [7.916, 3.206, 7.662], [1.342, 4.746, 3.575], [6.227, 0.502, 2.511], [8.879, 0.737, 7.519], [3.901, 7.801, 0.87], [2.612, 6.517, 6.661], [3.51, 1.996, 7.213], [5.643, 3.501, 6.145], [7.647, 4.449, 2.622], [2.546, 2.264, 4.018], [10.29, 3.821, 7.212], [10.371, 2.643, 9.452], [0.624, 0.207, 0.501], [2.575, 5.692, 1.747], [2.648, 9.967, 5.152], [4.726, 8.293, 5.747], [4.433, 9.681, 9.91], [4.435, 4.032, 1.132], [3.759, 4.931, 4.469], [10.481, 5.412, 10.073], [0.217, 6.005, 5.139], [1.92, 7.223, 9.271], [9.657, 0.191, 4.889], [5.441, 6.198, 2.422], [4.221, 5.763, 9.895], [6.729, 9.459, 0.584], [2.339, 3.845, 9.407], [9.862, 3.334, 1.743], [6.45, 6.864, 10.447], [4.416, 2.071, 10.102], [4.892, 0.914, 5.015], [6.889, 9.748, 4.923], [7.637, 7.789, 2.901], [7.502, 2.164, 4.766], [8.948, 10.178, 2.219], [6.185, 6.132, 5.183], [10.427, 9.059, 8.927], [9.916, 6.572, 7.989]], "Ta": [[0.144, 7.408, 9.755], [2.434, 8.327, 6.284]]}}, "structure_relaxed_by_dft": {"cubic_cell_side_angstrom": 10.505, "positions_angstrom": {"Al": [[6.491, 0.836, 4.277], [7.493, 0.205, 8.413], [4.203, 6.014, 1.114], [4.051, 3.872, 9.823], [7.368, 8.283, 9.911], [8.203, 3.488, 1.169], [10.031, 7.116, 6.316], [5.925, 5.783, 9.01], [6.205, 2.872, 7.697], [4.429, 9.774, 4.787], [2.007, 5.449, 5.294], [1.968, 0.916, 1.439], [0.089, 9.592, 1.897], [7.749, 0.31, 1.115]], "Hf": [[3.856, 0.654, 8.683], [6.669, 4.178, 4.498], [9.834, 4.362, 3.721], [0.736, 3.742, 0.262], [4.593, 6.85, 4.116], [9.157, 2.259, 6.156], [3.009, 3.89, 2.776], [0.997, 6.851, 2.793], [3.767, 7.807, 9.29], [5.207, 2.097, 1.497], [10.409, 0.513, 9.023], [1.012, 0.839, 4.703], [6.625, 7.559, 6.642], [3.886, 2.79, 5.433], [1.536, 2.9, 7.741], [4.89, 9.417, 1.443], [8.966, 4.752, 8.499], [8.635, 9.091, 4.132], [7.745, 6.388, 1.611]], "O": [[0.659, 1.335, 6.764], [9.73, 5.977, 2.367], [7.182, 8.945, 8.273], [3.735, 0.583, 1.625], [2.268, 3.91, 6.185], [1.943, 1.071, 9.008], [5.507, 4.04, 8.791], [3.175, 9.24, 7.795], [5.179, 7.115, 8.029], [2.502, 7.191, 4.268], [8.461, 0.34, 9.944], [6.004, 1.125, 8.088], [10.414, 2.619, 4.523], [0.627, 8.498, 6.33], [10.482, 8.459, 3.43], [1.252, 0.131, 2.831], [4.561, 8.795, 3.317], [7.187, 2.087, 0.964], [8.805, 7.567, 0.136], [0.75, 8.034, 1.079], [8.497, 7.763, 5.766], [2.046, 2.672, 1.425], [7.998, 4.622, 10.378], [8.484, 4.413, 5.201], [7.362, 5.975, 7.889], [5.065, 3.027, 3.359], [7.904, 3.186, 7.647], [1.343, 4.749, 3.57], [6.207, 0.493, 2.505], [8.867, 0.731, 7.5], [3.906, 7.767, 0.88], [2.62, 6.512, 6.644], [3.514, 2.022, 7.223], [5.646, 3.504, 6.13], [7.639, 4.436, 2.615], [2.539, 2.257, 4.025], [10.277, 3.813, 7.192], [10.354, 2.654, 9.434], [0.616, 0.208, 0.5], [2.537, 5.655, 1.705], [2.667, 9.954, 5.132], [4.721, 8.278, 5.748], [4.417, 9.669, 9.919], [4.423, 4.027, 1.125], [3.746, 4.92, 4.473], [10.468, 5.406, 10.053], [0.212, 5.997, 5.134], [1.92, 7.23, 9.261], [9.622, 0.223, 4.892], [5.422, 6.152, 2.425], [4.212, 5.746, 9.868], [6.718, 9.439, 0.585], [2.334, 3.836, 9.401], [9.853, 3.322, 1.746], [6.442, 6.844, 10.42], [4.406, 2.064, 10.088], [4.884, 0.932, 5.012], [6.851, 9.74, 4.906], [7.622, 7.772, 2.901], [7.493, 2.169, 4.747], [8.928, 10.167, 2.22], [6.18, 6.129, 5.171], [10.39, 9.048, 8.9], [9.905, 6.561, 7.974]], "Ta": [[0.136, 7.399, 9.735], [2.442, 8.326, 6.268]]}}, "run_times": ["melt and quench on the learned potential PET-MAD-S 1.6 (with VASP's single points, to correct its pressure), 6 runs (96 to 99 atoms): 7,318 to 7,772 s each on 4 vCPUs (AMD EPYC).", "r²SCAN+rVV10 relaxation in VASP, 6 runs (96 to 99 atoms): 387 to 866 s each on 16 vCPUs (AMD EPYC, Intel Xeon).", "r²SCAN response to a field in VASP, 4 runs (97 to 99 atoms): 1,271 to 2,284 s each on 16 vCPUs (AMD EPYC).", "r²SCAN+rVV10 force constants in VASP, 4 runs (97 to 99 atoms): 523 to 654 s each on 16 vCPUs (AMD EPYC).", "r²SCAN+rVV10 elastic constants in VASP, 6 runs (96 to 99 atoms): 820 to 1,415 s each on 16 vCPUs (AMD EPYC, Intel Xeon).", "HSE06 levels in VASP, 4 runs (97 to 99 atoms): 183 to 294 s each on 16 vCPUs (AMD EPYC).", "r²SCAN optical spectrum in VASP, 4 runs (97 to 99 atoms): 553 to 834 s each on 16 vCPUs (AMD EPYC)."]}